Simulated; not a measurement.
{"title": "Next cycle's ligand exchange, on α-cristobalite SiO₂(101) with 4.9 single silanols per nm²: first TaCl₅ binds at O–H and loses Cl as HCl; then H₂O replaces the grafted group's Cl with OH, releasing HCl (four times); and in this step LaCp₃ binds at the grafted group's O–H and loses Cp as CpH", "sort": "next cycle's ligand exchange", "process": "Steps of this sort occur in a precursor's half-cycle of atomic layer deposition. These molecules and this surface are one of many combinations that were calculated for comparison, and need not be a working process.", "equation": "Ta–O–H* + LaCp₃ → Ta–O–La(C₅H₅)₂* + CpH", "notation": "A star marks what is bound to the surface. The atoms before a grafted atom count the surface's hydrogens that its ligands have taken, and it may be bonded to more. Cp is cyclopentadienyl.", "surface": "α-cristobalite SiO₂(101) with 4.9 single silanols per nm², carrying the product of O–H* + TaCl₅ → O–TaCl₄* + HCl, and then of O–TaCl₄* + H₂O → O–TaCl₃(OH)* + HCl, and then of O–TaCl₃(OH)* + H₂O → O–TaCl₂(OH)₂* + HCl, and then of O–TaCl₂(OH)₂* + H₂O → O–TaCl(OH)₃* + HCl, and then of O–TaCl(OH)₃* + H₂O → O–Ta(OH)₄* + HCl. Its Ta atom is bonded to one O and one OH of the face's own", "molecules": ["TaCl₅, tantalum pentachloride", "H₂O, water", "LaCp₃, tris(cyclopentadienyl)lanthanum", "CpH, cyclopentadiene"], "series": [{"series": "on α-cristobalite SiO₂(101) with 4.9 single silanols per nm², at a grafted M–OH: LaCp₃ binds at O–H and loses Cp as CpH", "what_changes": "the hydroxide or amide that is grafted beneath", "here": "Ta(OH)₄"}], "method": {"slab": "The slab was cut from the bulk crystal, with two sheets of tetrahedra. Its lowest layers are held at the bulk's places, and their cut bonds are capped with H. Its top was annealed with the learned potential PET-MAD-S 1.6, and r²SCAN+rVV10 then chose among several forms. The cell has r²SCAN+rVV10's own lattice constants. For this record DFT relaxed all but the 40 held atoms of the slab's 120 (TaSi₃₂H₁₉O₆₈), in a periodic cell of 12.86 by 12.86 Å at 99° (1.63 nm²) that is 27.5 Å high. Any DFT that went into making the slab beforehand, as for its lattice constants, was done in our DFT code, another plane-wave PAW code.", "dft": "Plane-wave PAW DFT in VASP 6.6.1, with a cutoff of 500 eV, the Γ point alone, Gaussian smearing of 0.01 eV and a dipole correction. Each gas is one molecule in a box, at the same cutoff. The PAW datasets are VASP's C_GW_new, H_GW, La_GW, O_GW_new, Si and Ta_sv_GW, whose projectors are applied in real space on slabs. Structures were converged on r²SCAN+rVV10's own forces, to 0.03 eV/Å unless a doubt says otherwise, by our optimiser, in which a learned potential only chooses the next point. Each energy is then a single point from a fresh start, with its total moment held at a whole number. Where a closed shell on a slab had orbitals that polarise easily, or a narrow gap, a start with opposed moments was tried too, and a triplet if that won, if the gap was narrow or, in r²SCAN+rVV10, if one atom had filled and empty levels close together. A molecule with a small gap was tried at other total moments. Other methods began from r²SCAN+rVV10's moments, and on a slab kept an open shell's total. The lowest state is given, and that search can miss a lower one. The values in HSE06-D3(BJ), rev-vdW-DF2 and RPBE are such single points on r²SCAN+rVV10's structures, and not those methods' own minima or saddles. RPBE has no dispersion term, so can put a state that dispersion binds, as it does a large adsorbed molecule, far too high. Short launches in RPBE start each run, seed its spins, and print the charges of r²SCAN+rVV10's orbitals, which they then hold still. Their energies and forces, of which VASP can warn, aren't used.", "search": "Paths were searched with the potential PET-MAD (PET-MAD-S 1.6, learned from r²SCAN without spin), with D3(BJ) added. From 8 choices of reacting atoms it relaxed 323 poses with the bonds half made, tried to climb from 35 of them to saddles, and drove the bonds from 20 other starts, and found 51 paths, repeats included. The choices were of these sorts: at an OH bonded to one Ta, with that group's own hydrogen; at an OH bonded to one Ta, with the proton of a neighbour, an OH bonded to one Ta. A second learned potential made 192 further searches for saddles and relaxed 200 poses of the adsorbed gas. 7 of the lowest paths were then tried in DFT. The record gives one that runs downhill from the gas if there is one, and otherwise the lowest, preferring those without side reactions. Each saddle has a negative curvature in DFT, and was followed down on both sides. A lower path, or another reaction altogether, may exist. Any barrier between the gas and the path's start wasn't searched for in DFT.", "zero_point_terms": "They are harmonic, from the vibrations of 16 atoms at and around the reacting bonds, with all the others held. Each is for r²SCAN+rVV10's own states, and needn't suit a method whose value is between others. None is given for a value whose free molecule isn't wholly among those atoms. DFT's are from central differences of 0.03 Å, which soften the turning of an X–H, so that a free H₂'s or HF's reads up to about 200i cm⁻¹. "}, "known_errors": ["This sort of step missed our check against measurements. Against 4 measured apparent activation energies, of silanes with silica's OH and of water with Al–CH₃, with zero-point terms added, r²SCAN+rVV10 was off by 0.27 eV on average (31% of their mean size), and too low in 2. On the same structures the error was 0.26 eV (30%) in HSE06-D3(BJ), 0.28 eV (33%) in rev-vdW-DF2, 0.48 eV (56%) in RPBE. Of 5 differences over 0.3 eV between those cases, r²SCAN+rVV10 had the right sign in 3, and was off by 0.45 eV (55%) on average. One reference was measured in supercritical CO₂, and one is our slope through two measured rates. No barrier of a metal precursor, or on a nitride, was checked. As a rough test of energies, one molecule's ligand exchanges in r²SCAN+rVV10 released this share of a whole cycle's measured heat, which includes the film's condensation: 72% for Al₂O₃. These checks, and any counts of repeated searches, are from calculations in our DFT code, another code. On our DFT code's structures for 81 cases, VASP's barriers and energies differed from that code's by a mean 0.016 eV in r²SCAN+rVV10 (1.4% of their mean size), by 0.009 eV or less in HSE06-D3(BJ) and RPBE (under 1%), and by 0.031 eV in rev-vdW-DF2 (3%). In the 38 quickest of 64 cases that were repeated whole, r²SCAN+rVV10's values differed by a median 0.013 eV (1%). But three of those searches ended with another path or site, and had values up to fourfold, or 1.5 eV, apart.", "In 97 random steps of this kind, searched with one potential, a second search with twice the tries found a path more than 0.1 eV lower, or one with no barrier, in 16, where barriers averaged 0.9 eV. Three slower ones hadn't ended, and neither search can find a mechanism that wasn't among its routes.", "In our DFT code, a finer k-mesh moved barriers and reaction energies by under 0.01 eV on average (under 1%), and by 0.17 eV at most.", "Energies are electronic ones, extrapolated to no smearing, with no zero-point, thermal or entropy terms and no spin–orbit coupling. They hold for this slab and coverage, and the slab's size wasn't varied for this case."], "doubts": ["Some of these results are doubtful; see the notes after them."], "reacting_bonds": {"site_and_mechanism": "at an OH bonded to one Ta, with the proton of a neighbour, an OH bonded to one Ta", "bonds_to_form": ["H120–C132", "La121–O111"], "bonds_to_break": ["O119–H120"], "pairs_that_the_search_drew_together": ["H113–O119"], "bonds_free_to_break_or_stay": ["La121–C132", "La121–C133", "La121–C134", "La121–C135", "La121–C136", "O111–H113"]}, "outcome": "Two saddles were found on the path. The path's largest rise is from the path's end to the products apart.", "values": [{"quantity": "barrier", "definition": "The energy of saddle 2 less that of the adsorbed complex. It's the path's largest rise from a minimum to a later saddle. The path itself starts 0.07 eV above the latter, and no barrier between those two was calculated.", "eV": {"r²SCAN+rVV10": 0.33, "HSE06-D3(BJ)": 0.36, "rev-vdW-DF2": 0.26, "RPBE": 0.48}, "agreement": "The slab's 3 methods with dispersion span 0.10 eV, or 30% of r²SCAN+rVV10's value.", "zero_point_term_to_add_eV": {"r²SCAN+rVV10": -0.11}}, {"quantity": "saddle's energy from the gas", "definition": "The energy of saddle 2 less that of the reactants apart. It's negative where the saddle lies below the gas's level.", "eV": {"r²SCAN+rVV10": -1.3, "HSE06-D3(BJ)": -1.26, "rev-vdW-DF2": -1.18, "RPBE": 0.54}, "agreement": "The slab's 3 methods with dispersion agree on the sign, and span 0.12 eV, or 9% of r²SCAN+rVV10's value. RPBE, without dispersion, has the opposite sign to r²SCAN+rVV10."}, {"quantity": "reverse barrier", "definition": "The energy of saddle 2 less that of the path's end. It's the largest such rise on the way back from the path's end.", "eV": {"r²SCAN+rVV10": 0.36, "HSE06-D3(BJ)": 0.43, "rev-vdW-DF2": 0.37, "RPBE": 0.58}, "agreement": "The slab's 3 methods with dispersion span 0.07 eV, or 19% of r²SCAN+rVV10's value.", "zero_point_term_to_add_eV": {"r²SCAN+rVV10": -0.14}}, {"quantity": "largest rise", "definition": "Each method's own largest rise from one state to a later one, between the reactants and the products, among the states that it calculated. In r²SCAN+rVV10 it's from the path's end to the products apart.", "eV": {"r²SCAN+rVV10": 0.79, "HSE06-D3(BJ)": 0.76, "rev-vdW-DF2": 0.7, "RPBE": 0.54}, "agreement": "The slab's 3 methods with dispersion span 0.09 eV, or 11% of r²SCAN+rVV10's value.", "zero_point_term_to_add_eV": {"r²SCAN+rVV10": -0.04}}, {"quantity": "adsorption energy", "definition": "The energy of the adsorbed complex less that of the reactants apart. It's negative where the gas binds, before it reacts. Only places near the reacting sites were searched.", "eV": {"r²SCAN+rVV10": -1.63, "HSE06-D3(BJ)": -1.62, "rev-vdW-DF2": -1.44, "RPBE": 0.06}, "agreement": "The slab's 3 methods with dispersion agree on the sign, and span 0.19 eV, or 12% of r²SCAN+rVV10's value. RPBE, without dispersion, has the opposite sign to r²SCAN+rVV10."}, {"quantity": "reaction energy", "definition": "The energy of the products apart less that of the reactants apart. It's negative where the step releases energy. The surface after was relaxed from this path's end, and may not be in its lowest form.", "eV": {"r²SCAN+rVV10": -0.87, "HSE06-D3(BJ)": -0.93, "rev-vdW-DF2": -0.85, "RPBE": -0.26}, "agreement": "The slab's 3 methods with dispersion agree on the sign, and span 0.08 eV, or 9% of r²SCAN+rVV10's value. RPBE, without dispersion, has the same sign as r²SCAN+rVV10."}, {"quantity": "reaction energy to the lowest product found", "definition": "The same equation's energy, to the lowest product of a separate search over sites and conformers, which a learned potential proposed and DFT relaxed. No path to that product was calculated. This case's series take this value. Its route or site, before it relaxed: at an OH on Ta, with the proton of a neighbour, an OH bonded to one Si and one Ta, with the protons on and beside the graft free to move. In it O103 is bonded to Si81, Ta110 and La121; O111 is bonded to H113 and Ta110; H113 is bonded to O111; O114 is bonded to H116, Ta110 and La121; H116 is bonded to O114; O117 is bonded to H118 and Ta110; H118 is bonded to O117; O119 is bonded to H120, Ta110 and La121; H120 is bonded to O119.", "eV": {"r²SCAN+rVV10": -1.65, "HSE06-D3(BJ)": -1.61, "rev-vdW-DF2": -1.48, "RPBE": -0.29}, "agreement": "The slab's 3 methods with dispersion agree on the sign, and span 0.17 eV, or 10% of r²SCAN+rVV10's value. RPBE, without dispersion, has the same sign as r²SCAN+rVV10."}, {"quantity": "reaction energy before anything leaves", "definition": "The energy of the path's end less that of the reactants apart.", "eV": {"r²SCAN+rVV10": -1.66, "HSE06-D3(BJ)": -1.7, "rev-vdW-DF2": -1.55, "RPBE": -0.03}, "agreement": "The slab's 3 methods with dispersion agree on the sign, and span 0.15 eV, or 9% of r²SCAN+rVV10's value."}, {"quantity": "desorption energy of what leaves", "definition": "The energy of the products apart less that of the path's end. It includes the surface's relaxation afterwards, and no barrier to it was searched for.", "eV": {"r²SCAN+rVV10": 0.79, "HSE06-D3(BJ)": 0.76, "rev-vdW-DF2": 0.7, "RPBE": -0.23}, "agreement": "The slab's 3 methods with dispersion agree on the sign, and span 0.09 eV, or 11% of r²SCAN+rVV10's value. RPBE, without dispersion, has the opposite sign to r²SCAN+rVV10.", "zero_point_term_to_add_eV": {"r²SCAN+rVV10": -0.04}}], "rate_constants": {"about": "log₁₀ of rates in s⁻¹ over one saddle at one site, by harmonic transition-state theory. Each takes its method's energies, and r²SCAN+rVV10's quantum vibrations of the atoms that the zero-point terms cover, with those under 50 cm⁻¹ raised to that. The spread is that of the methods with dispersion. It isn't the whole error, since tunnelling, other paths, anharmonic motion and the other atoms' entropy are left out. None is given where a barrier is too low for the theory, or from a molecule that the method binds by under 3kT. They haven't been checked against measurements, and aren't rates of growth or etching.", "tables": [{"of": "From the adsorbed complex over saddle 2. The molecule can desorb instead, so this doesn't rank gases by how readily they react. The products lie above this saddle, so the whole step can be far slower.", "rates": [{"celsius": 100, "log10_per_second": {"r²SCAN+rVV10": 9.4, "HSE06-D3(BJ)": 9.0, "rev-vdW-DF2": 10.3, "RPBE": null}, "spread_in_decades": 1.3}, {"celsius": 200, "log10_per_second": {"r²SCAN+rVV10": 10.0, "HSE06-D3(BJ)": 9.7, "rev-vdW-DF2": 10.7, "RPBE": null}, "spread_in_decades": 1.0}, {"celsius": 300, "log10_per_second": {"r²SCAN+rVV10": 10.3, "HSE06-D3(BJ)": 10.1, "rev-vdW-DF2": 10.9, "RPBE": null}, "spread_in_decades": 0.8}, {"celsius": 400, "log10_per_second": {"r²SCAN+rVV10": 10.6, "HSE06-D3(BJ)": 10.4, "rev-vdW-DF2": 11.1, "RPBE": null}, "spread_in_decades": 0.7}]}, {"of": "Backwards from the path's end over saddle 2. The molecule can desorb instead, so this doesn't rank gases by how readily they react.", "rates": [{"celsius": 100, "log10_per_second": {"r²SCAN+rVV10": 9.2, "HSE06-D3(BJ)": 8.3, "rev-vdW-DF2": 9.1, "RPBE": null}, "spread_in_decades": 0.9}, {"celsius": 200, "log10_per_second": {"r²SCAN+rVV10": 9.9, "HSE06-D3(BJ)": 9.1, "rev-vdW-DF2": 9.8, "RPBE": null}, "spread_in_decades": 0.8}, {"celsius": 300, "log10_per_second": {"r²SCAN+rVV10": 10.3, "HSE06-D3(BJ)": 9.7, "rev-vdW-DF2": 10.2, "RPBE": null}, "spread_in_decades": 0.6}, {"celsius": 400, "log10_per_second": {"r²SCAN+rVV10": 10.6, "HSE06-D3(BJ)": 10.1, "rev-vdW-DF2": 10.6, "RPBE": null}, "spread_in_decades": 0.5}]}]}, "notes": ["In the search for the lowest product the protons around the graft could move. So its bridging O usually keeps an H, with a neighbouring group having lost one instead, and the graft can gain a further bond to the surface. The equation shows neither.", "HSE06-D3(BJ)'s exact exchange is on VASP's coarser grid (PRECFOCK = Fast). "], "states": {"about": "All of these are r²SCAN+rVV10's, unless a key names another method. An atom's number is its place in the cell, and a bonded neighbour is any atom within about 1.3 times the sum of the covalent radii, which at a saddle can be a mere contact. Energies count from the surface before the step, with any arriving gas far away. An imaginary wavenumber is from DFT's curvature along a direction that the optimiser's model gave, so its size is roughly a lower limit. Stiff vibrations are the harmonic ones above 1300 cm⁻¹, of the atoms around the reacting bonds alone. A slab's gap and edges are those of the whole thin slab at its k-points, surface states and underside included, so they aren't the material's own. Where a molecule has no bound empty level, its LUMO is a state of its box. The dipole is the whole cell's, and is positive where its positive end is on top. Bader's charges are from VASP's smooth valence density, in basins that critic2 found, and in tests lay up to 0.23 e from those of our DFT code (about 6% of Si's, and 10% of H's). Bader's charges are left out where their basins were doubtful, and on a slab with covalent bonds between like atoms, where their signs can mislead. Hirshfeld's are on another scale, and are usually several times smaller. ", "in_order": [{"state": "the surface before the step", "is": "a minimum", "lengths_Å": {"O119–H120": 0.96, "H113–O119": 2.34, "O111–H113": 0.96}, "stiff_vibrations_per_cm": [3799, 3813], "bonded_neighbours_Å": {"O111": "H113 0.96, Ta110 1.98", "H113": "O111 0.96", "O119": "H120 0.96, Ta110 1.99", "H120": "O119 0.96"}, "bader_charges_e": {"O111": -1.26, "H113": 0.65, "O119": -1.25, "H120": 0.61}, "hirshfeld_charges_e": {"O111": -0.33, "H113": 0.15, "O119": -0.39, "H120": 0.14}, "gap_eV": {"r²SCAN+rVV10": 5.74, "HSE06-D3(BJ)": 6.96}, "band_edges_from_the_vacuum_eV": {"r²SCAN+rVV10": {"highest_filled": -7.53, "lowest_empty": -1.79}, "HSE06-D3(BJ)": {"highest_filled": -8.42, "lowest_empty": -1.46}}, "dipole_e_Å": 0.16}, {"state": "the arriving gas", "is": "a molecule of LaC₁₅H₁₅", "lengths_Å": {"La121–C132": 2.82, "La121–C133": 2.82, "La121–C134": 2.84, "La121–C135": 2.83, "La121–C136": 2.82}, "bonded_neighbours_Å": {"La121": "15 C at 2.81 to 2.85", "C132": "H137 1.08, C136 1.41, C133 1.42, La121 2.82", "C133": "H138 1.08, C134 1.41, C132 1.42, La121 2.82", "C134": "H139 1.08, C133 1.41, C135 1.41, La121 2.84", "C135": "H140 1.08, C134 1.41, C136 1.42, La121 2.83", "C136": "H141 1.08, C132 1.41, C135 1.42, La121 2.82"}, "homo_lumo_gap_eV": {"r²SCAN+rVV10": 3.19, "HSE06-D3(BJ)": 3.77}}, {"state": "the adsorbed complex", "is": "a minimum off the path, the lowest that was found with the gas whole, which may lie at another site", "energy_eV": -1.63, "lengths_Å": {"La121–C132": 2.9, "La121–C133": 2.85, "La121–C134": 2.88, "La121–C135": 2.95, "La121–C136": 2.96, "La121–O119": 2.55, "La121–H120": 2.87}, "bonded_neighbours_Å": {"O119": "H120 0.97, Ta110 2.05, La121 2.55", "H120": "O119 0.97", "La121": "O119 2.55, 15 C at 2.81 to 2.96", "C132": "H137 1.08, C136 1.41, C133 1.41, La121 2.90", "C133": "H138 1.08, C132 1.41, C134 1.42, La121 2.85", "C134": "H139 1.08, C135 1.41, C133 1.42, La121 2.88", "C135": "H140 1.08, C134 1.41, C136 1.42, La121 2.95", "C136": "H141 1.08, C132 1.41, C135 1.42, La121 2.96"}, "gap_eV": {"r²SCAN+rVV10": 3.11, "HSE06-D3(BJ)": 3.81}, "dipole_e_Å": -0.05, "other_bonds_since_the_reactants": "O119–La121 formed"}, {"state": "the path's start", "is": "a minimum", "energy_eV": -1.56, "lengths_Å": {"H120–C132": 2.72, "La121–O111": 2.7, "O119–H120": 0.96, "H113–O119": 3.42, "La121–C132": 2.95, "La121–C133": 3.1, "La121–C134": 3.08, "La121–C135": 2.94, "La121–C136": 2.86, "O111–H113": 0.98}, "other_bonds_since_the_reactants": "O119–La121 formed"}, {"state": "saddle 1", "is": "a saddle", "energy_eV": -1.5, "lengths_Å": {"H120–C132": 2.21, "La121–O111": 2.62, "O119–H120": 0.97, "H113–O119": 3.44, "La121–C132": 3.34, "La121–C133": 3.44, "La121–C134": 3.15, "La121–C135": 2.86, "La121–C136": 2.99, "O111–H113": 0.98}, "angles_deg": {"O119–H120–C132": 134, "La121–C132–H120": 61, "C132–La121–O111": 110, "C133–La121–O111": 99, "C134–La121–O111": 110, "C135–La121–O111": 137, "C136–La121–O111": 135, "H113–O111–La121": 125}, "bonded_neighbours_Å": {"O111": "H113 0.98, Ta110 1.98, La121 2.62", "H113": "O111 0.98", "O119": "H120 0.97, Ta110 1.97, La121 2.57", "H120": "O119 0.97", "La121": "O119 2.57, O111 2.62, 13 C at 2.81 to 3.15", "C132": "H137 1.09, C136 1.41, C133 1.42", "C133": "H138 1.09, C134 1.41, C132 1.42", "C134": "H139 1.08, C135 1.41, C133 1.41, La121 3.15", "C135": "H140 1.08, C134 1.41, C136 1.42, La121 2.86", "C136": "H141 1.08, C132 1.41, C135 1.42, La121 2.99"}, "gap_eV": {"r²SCAN+rVV10": 2.8, "HSE06-D3(BJ)": 3.51}, "dipole_e_Å": -0.25}, {"state": "intermediate 1", "is": "a minimum", "energy_eV": -1.63, "lengths_Å": {"H120–C132": 1.91, "La121–O111": 2.5, "O119–H120": 1.0, "H113–O119": 3.46, "La121–C132": 4.11, "La121–C133": 4.09, "La121–C134": 3.36, "La121–C135": 2.84, "La121–C136": 3.42, "O111–H113": 0.98}, "other_bonds_since_the_reactants": "O119–La121 formed"}, {"state": "saddle 2", "is": "a saddle", "energy_eV": -1.3, "lengths_Å": {"H120–C132": 1.33, "La121–O111": 2.44, "O119–H120": 1.3, "H113–O119": 3.48, "La121–C132": 3.93, "La121–C133": 4.15, "La121–C134": 3.62, "La121–C135": 3.04, "La121–C136": 3.33, "O111–H113": 0.97}, "angles_deg": {"O119–H120–C132": 167, "La121–C132–H120": 43, "C132–La121–O111": 99, "C133–La121–O111": 94, "C134–La121–O111": 105, "C135–La121–O111": 126, "C136–La121–O111": 120, "H113–O111–La121": 129}, "imaginary_wavenumber_per_cm": 975, "bonded_neighbours_Å": {"O111": "H113 0.97, Ta110 2.02, La121 2.44", "H113": "O111 0.97", "O119": "Ta110 1.89, La121 2.43", "H120": "C132 1.33", "La121": "O119 2.43, O111 2.44, 11 C at 2.79 to 3.04", "C132": "H137 1.09, H120 1.33, C136 1.44, C133 1.45", "C133": "H138 1.08, C134 1.38, C132 1.45", "C134": "H139 1.08, C133 1.38, C135 1.44", "C135": "H140 1.09, C136 1.38, C134 1.44, La121 3.04", "C136": "H141 1.08, C135 1.38, C132 1.44"}, "gap_eV": {"r²SCAN+rVV10": 3.75, "HSE06-D3(BJ)": 4.54}, "dipole_e_Å": -0.09, "other_bonds_since_the_reactants": "O119–La121 formed"}, {"state": "the path's end", "is": "a minimum", "energy_eV": -1.66, "lengths_Å": {"H120–C132": 1.1, "La121–O111": 2.41, "O119–H120": 2.3, "H113–O119": 3.47, "La121–C132": 4.11, "La121–C133": 4.32, "La121–C134": 3.85, "La121–C135": 3.22, "La121–C136": 3.38, "O111–H113": 0.97}, "bonded_neighbours_Å": {"O111": "H113 0.97, Ta110 2.04, La121 2.41", "H113": "O111 0.97", "O119": "Ta110 1.84, La121 2.33", "H120": "C132 1.10", "La121": "O119 2.33, O111 2.41, 10 C at 2.79 to 2.95", "C132": "H120 1.10, H137 1.10, C136 1.49, C133 1.49", "C133": "H138 1.08, C134 1.35, C132 1.49", "C134": "H139 1.09, C133 1.35, C135 1.46", "C135": "H140 1.08, C136 1.35, C134 1.46", "C136": "H141 1.08, C135 1.35, C132 1.49"}, "gap_eV": {"r²SCAN+rVV10": 3.13, "HSE06-D3(BJ)": 3.96}, "dipole_e_Å": 0.07, "other_bonds_since_the_reactants": "O119–La121 formed"}, {"state": "the surface after the step", "is": "a minimum", "lengths_Å": {"La121–O111": 2.37, "H113–O119": 3.49, "O111–H113": 0.98}, "stiff_vibrations_per_cm": [3500], "bonded_neighbours_Å": {"O111": "H113 0.98, Ta110 2.05, La121 2.37", "H113": "O111 0.98", "O119": "Ta110 1.86, La121 2.31", "La121": "O119 2.31, O111 2.37, 10 C at 2.81 to 2.92"}, "gap_eV": {"r²SCAN+rVV10": 4.05, "HSE06-D3(BJ)": 4.72}, "band_edges_from_the_vacuum_eV": {"r²SCAN+rVV10": {"highest_filled": -5.71, "lowest_empty": -1.67}, "HSE06-D3(BJ)": {"highest_filled": -6.14, "lowest_empty": -1.42}}, "dipole_e_Å": -0.04, "other_bonds_since_the_reactants": "O119–La121 formed"}, {"state": "the leaving gas", "is": "a molecule of C₅H₆", "lengths_Å": {"H120–C132": 1.1}, "bonded_neighbours_Å": {"H120": "C132 1.10", "C132": "H137 1.10, H120 1.10, C133 1.49, C136 1.50", "C133": "H138 1.08, C134 1.35, C132 1.49", "C134": "H139 1.08, C133 1.35, C135 1.46", "C135": "H140 1.08, C136 1.35, C134 1.46", "C136": "H141 1.08, C135 1.35, C132 1.50"}, "hirshfeld_charges_e": {"H120": 0.06, "C132": -0.07, "C133": -0.05, "C134": -0.06, "C135": -0.06, "C136": -0.05}, "homo_lumo_gap_eV": {"r²SCAN+rVV10": 4.14, "HSE06-D3(BJ)": 4.99}}]}, "structures": {"about": "Positions in Å of the reacting groups and the atoms that hold them, with the vacuum along +z. The slab is periodic in its plane, so two bonded atoms may be printed a cell apart. The minima and saddles are r²SCAN+rVV10's.", "the path's start": "Ta110 2.54 11.07 15.48; O111 2.79 13.00 15.69; H113 2.33 13.66 15.15; O119 3.82 11.19 16.98; H120 4.37 10.45 17.25; La121 4.92 13.53 17.27; C122 4.95 16.46 16.91; C123 4.08 15.99 15.92; C124 4.85 15.27 14.97; C125 6.20 15.29 15.39; C126 6.26 16.03 16.61; H127 4.67 17.05 17.78; H128 3.01 16.15 15.86; H129 4.47 14.80 14.08; H130 7.03 14.80 14.91; H131 7.15 16.22 17.19; C132 6.78 11.39 18.10; C133 6.76 11.09 16.73; C134 7.38 12.15 16.03; C135 7.82 13.09 16.99; C136 7.45 12.63 18.26; H137 6.40 10.77 18.90; H138 6.40 10.16 16.28; H139 7.59 12.19 14.96; H140 8.37 14.00 16.78; H141 7.67 13.11 19.20; C142 4.74 13.46 20.12; C143 4.45 14.79 19.74; C144 3.19 14.80 19.10; C145 2.71 13.47 19.07; C146 3.68 12.64 19.70; H147 5.63 13.13 20.64; H148 5.07 15.66 19.94; H149 2.68 15.66 18.71; H150 1.78 13.15 18.63; H151 3.61 11.57 19.83", "saddle 1": "Ta110 2.57 11.06 15.47; O111 2.76 13.01 15.69; H113 2.27 13.66 15.14; O119 3.86 11.21 16.95; H120 4.59 10.61 17.17; La121 4.79 13.59 17.24; C122 4.77 16.51 16.91; C123 4.02 15.99 15.84; C124 4.91 15.31 14.97; C125 6.21 15.40 15.51; C126 6.12 16.14 16.72; H127 4.38 17.09 17.74; H128 2.96 16.10 15.69; H129 4.63 14.82 14.05; H130 7.11 14.97 15.10; H131 6.95 16.39 17.38; C132 6.72 10.89 17.64; C133 6.92 11.08 16.25; C134 7.44 12.38 16.06; C135 7.58 12.98 17.32; C136 7.13 12.06 18.30; H137 6.40 9.97 18.13; H138 6.85 10.30 15.50; H139 7.75 12.79 15.11; H140 8.02 13.95 17.52; H141 7.16 12.21 19.37; C142 4.69 13.66 20.09; C143 4.19 14.91 19.66; C144 2.94 14.70 19.04; C145 2.67 13.31 19.09; C146 3.75 12.67 19.73; H147 5.61 13.50 20.62; H148 4.67 15.87 19.81; H149 2.30 15.46 18.61; H150 1.79 12.83 18.68; H151 3.85 11.61 19.90", "saddle 2": "Ta110 2.64 11.07 15.56; O111 2.62 13.09 15.63; H113 2.09 13.65 15.03; O119 3.97 11.38 16.87; H120 5.05 10.73 17.21; La121 4.36 13.75 17.21; C122 4.90 16.61 16.85; C123 4.11 16.21 15.75; C124 4.89 15.36 14.93; C125 6.16 15.22 15.54; C126 6.16 15.99 16.73; H127 4.58 17.27 17.65; H128 3.09 16.51 15.55; H129 4.56 14.90 14.01; H130 6.99 14.63 15.16; H131 6.99 16.11 17.42; C132 6.28 10.34 17.50; C133 6.86 10.59 16.20; C134 7.29 11.90 16.16; C135 7.11 12.47 17.47; C136 6.57 11.51 18.30; H137 6.17 9.34 17.92; H138 6.92 9.88 15.39; H139 7.74 12.40 15.31; H140 7.43 13.47 17.77; H141 6.33 11.62 19.34; C142 4.26 13.77 20.04; C143 3.80 15.04 19.64; C144 2.55 14.88 19.00; C145 2.23 13.50 19.02; C146 3.28 12.81 19.66; H147 5.17 13.56 20.58; H148 4.31 15.98 19.82; H149 1.94 15.67 18.59; H150 1.34 13.05 18.59; H151 3.35 11.74 19.81", "the path's end": "Ta110 2.64 11.08 15.62; O111 2.56 13.12 15.63; H113 2.03 13.65 15.02; O119 3.95 11.43 16.87; H120 5.58 10.04 17.71; La121 4.26 13.72 17.22; C122 4.86 16.59 16.88; C123 4.08 16.21 15.78; C124 4.85 15.35 14.96; C125 6.12 15.19 15.58; C126 6.12 15.95 16.77; H127 4.55 17.24 17.69; H128 3.06 16.53 15.57; H129 4.53 14.90 14.04; H130 6.94 14.60 15.19; H131 6.94 16.06 17.47; C132 6.62 10.38 17.67; C133 7.09 10.58 16.27; C134 7.46 11.87 16.10; C135 7.27 12.59 17.37; C136 6.78 11.73 18.29; H137 7.22 9.62 18.20; H138 7.17 9.79 15.54; H139 7.86 12.31 15.19; H140 7.55 13.62 17.53; H141 6.57 11.95 19.33; C142 4.14 13.74 20.08; C143 3.71 15.02 19.67; C144 2.47 14.88 19.02; C145 2.13 13.51 19.03; C146 3.16 12.80 19.68; H147 5.05 13.52 20.63; H148 4.24 15.95 19.85; H149 1.88 15.68 18.60; H150 1.24 13.08 18.59; H151 3.21 11.73 19.83"}, "notes_on_the_results": {"doubts": ["This path's product lies 0.8 eV above the lowest that was found in r²SCAN+rVV10, so the rise to it is this path's alone, and the step's may be far lower."]}, "run_times": ["search for the lowest product with the learned potential PET-MAD and D3(BJ), 6 runs (118 to 151 atoms): 311 to 908 s each on 16 vCPUs (AMD EPYC, Intel Xeon).", "first guesses at the step's saddles with the learned potential PET-MAD and D3(BJ), 6 runs (118 to 151 atoms): 310 to 656 s each on 16 vCPUs (AMD EPYC, Intel Xeon).", "relaxations with a learned potential, and not DFT, 7 runs (116 to 151 atoms): 25 to 79 s each on one shared H100.", "checks of the proposed structures with the learned potential PET-MAD and D3(BJ), 7 runs (118 to 151 atoms): 32 to 463 s each on 8 vCPUs (AMD EPYC, Intel Xeon).", "r²SCAN+rVV10 relaxation in VASP, with the learned potential PET-MAD choosing the steps (112 atoms): 765 s on 16 vCPUs (AMD EPYC).", "r²SCAN+rVV10 single point in VASP, after a rough start in RPBE, 41 runs (112 to 151 atoms): 269 to 3,065 s each on 32 vCPUs (AMD EPYC, Intel Xeon).", "r²SCAN+rVV10 relaxation of a molecule in VASP, with the learned potential PET-MAD choosing the steps, 5 runs (3 to 31 atoms): 92 to 3,383 s each on 8 vCPUs (AMD EPYC, Intel Xeon).", "r²SCAN+rVV10 single point of a molecule in VASP, after a rough start in RPBE, 5 runs (3 to 31 atoms): 86 to 717 s each on 8 vCPUs (AMD EPYC, Intel Xeon).", "r²SCAN+rVV10 relaxation in VASP, with the learned potential PET-MAD choosing the steps, 35 runs (116 to 151 atoms): 262 to 3,322 s each on 32 vCPUs (AMD EPYC, Intel Xeon).", "search for the step's paths with the learned potential PET-MAD and D3(BJ) (151 atoms): 6,412 s on 16 vCPUs (AMD EPYC).", "searches for saddles and their ends with a learned potential, and not DFT, 3 runs (151 atoms): 29 to 262 s each on one shared H100.", "turning groups about their bonds, with no energies: 3 s on 4 vCPUs (AMD EPYC).", "r²SCAN+rVV10 search for saddles and their ends in VASP, with the learned potential PET-MAD choosing the steps, 3 runs (151 atoms): 6,497 to 10,091 s each on 32 vCPUs (Intel Xeon).", "relaxations with the learned potential PET-MAD and D3(BJ), 2 runs (140 atoms): 45 to 220 s each on 16 vCPUs (AMD EPYC).", "rev-vdW-DF2 single point in VASP, after a rough start in RPBE, 7 runs (120 to 151 atoms): 738 to 1,143 s each on 16 vCPUs (AMD EPYC, Intel Xeon).", "RPBE single point in VASP, after a rough start in RPBE, 7 runs (120 to 151 atoms): 431 to 927 s each on 16 vCPUs (AMD EPYC, Intel Xeon).", "HSE06-D3(BJ) single point in VASP, after a rough start in RPBE, 7 runs (120 to 151 atoms): 1,064 to 15,855 s each on 32 vCPUs (AMD EPYC, Intel Xeon).", "rev-vdW-DF2 single point of a molecule in VASP, after a rough start in RPBE, 2 runs (11 to 31 atoms): 188 to 1,277 s each on 8 vCPUs (AMD EPYC).", "RPBE single point of a molecule in VASP, after a rough start in RPBE, 2 runs (11 to 31 atoms): 122 to 498 s each on 8 vCPUs (AMD EPYC).", "HSE06-D3(BJ) single point of a molecule in VASP, after a rough start in RPBE, 2 runs (11 to 31 atoms): 58 to 2,410 s each on 8 vCPUs (AMD EPYC).", "r²SCAN+rVV10 force constants by finite differences in VASP, 6 runs (120 to 151 atoms): 4,145 to 11,556 s each on 32 vCPUs (AMD EPYC, Intel Xeon).", "r²SCAN+rVV10 force constants by finite differences in VASP, 2 runs (11 to 31 atoms): 2,490 to 7,269 s each on 8 vCPUs (AMD EPYC, Intel Xeon)."]}